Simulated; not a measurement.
{"conductor": "NbP (TaAs type)", "space_group": "I4_1md (109)", "shape": "a free-standing (112) film whose faces are the two unlike sides of one cut, with the upper ending in Nb", "atoms_in_the_bare_cut's_repeat": "Nb10P10", "cover_on_the_upper_face": "H", "nominal_thickness_nm_at_r²SCAN's_lattice": 1.09, "series": ["The (112) films of NbP (TaAs type) whose faces are the two unlike sides of one cut, with the upper ending in Nb, with H on the upper face", "Covers on the 1.09 nm (112) film of NbP (TaAs type) whose faces are the two unlike sides of one cut, with the upper ending in Nb"], "about": "The ballistic conductance counts the channels that are open along the current, with the atoms at rest. It's the most that this perfect periodic structure could pass, with ideal contacts, and isn't a resistivity: a real line conducts far less once it's longer than a mean free path, and roughness can scatter its surface's states most.", "method": "Plane-wave PAW DFT in VASP, in r²SCAN, PBEsol, RPBE and PBEsol+SOC, at 450 eV, with the datasets H, P and Nb_pv, about 13 Å of vacuum and no dipole correction. The structure is r²SCAN's, and in PBEsol and RPBE it's scaled evenly to that method's own bulk volume, without being relaxed again. PBEsol+SOC adds spin–orbit coupling to PBEsol's converged potential, without further self-consistency. The self-consistent run, which gives the work function, has a Gaussian smearing of 0.06 eV, and k-points that span 60 Å or more. In its fixed potential we took the bands and their slopes at 260 k-points in r²SCAN. Our own script then continued each level linearly across its cell of that mesh, found the chemical potential at 300 K, and averaged the number of open channels over the electrons' energies. The bulk's values are calculated likewise, along the same direction, with our tests' finer mesh and shorter step, which may still leave them a few per cent too high. The nominal thickness is that of a layer that holds the conductor's atoms at the bulk's mean volume for an atom. The adsorption energy is over the bare film and half of a molecule of H2, at 0 K and with no zero-point energy, so a negative one binds. 1 fΩ m² is 10⁻¹⁵ Ω m², and one quantum is 77.5 µS.", "structure_found_by": "It's a flat cut through the crystal. It keeps r²SCAN's bulk lattice along its plane, in the shortest repeat. PBEsol relaxed all its atoms, both as cut and from a shaken start with no symmetry. The shaken one ended no lower, to within 7 meV, so r²SCAN then relaxed the other. Longer repeats and other packings weren't searched, so it needn't be the lowest form, and a real film might reconstruct or break up. One H atom in each repeat was then set on the upper face at 6 places in turn, and the whole film was shaken and relaxed in PBEsol. Those ended up to 0.00 eV apart, and r²SCAN relaxed the lowest, in any symmetry that it nearly had and that cost it no energy. Other coverages, other orders and starts beneath the face weren't tried. The cover has one atom in each repeat of the bare film, or 3.4 per nm². It's perfectly ordered, so it changes the bands but scatters nothing. Its atoms lie 4.7 Å apart, in rows that are 6.2 Å apart and run at 0° to [1-10] and 90° to [11-1]. r²SCAN's relaxation has 0.1 eV of smearing, and k-points that span 40 Å or more. With those it also tried a start with parallel moments and one with mixed signs. The cell is 0.006 eV lower with moments, so it was relaxed again with them, and the other methods start from those. Each method's final run also started from larger moments, whose state is taken, with no further relaxation, if it's over 3 meV lower. Another magnetic order may be lower still. The bare film, with which it's compared, is magnetic.", "tests": "Our sums gave free electrons' exact conductance within 1% in one, two and three dimensions, but they can miscount at a node or a small gap, usually upwards, unless the mesh there is very fine. Several metals' bulk conductances are within about 1% of those that a second code, our DFT code, gave by another method, and CoSi's and CuAl2's within 3%. A finer mesh moved most tested bulks' by at most about 1%. In seven films, of Cu, Ru, Mo, NiAl, MoP, CoSi and NbAs, a cutoff of 600 eV, 5 Å more vacuum, denser k-points or a finer mesh for the bands moved r²SCAN's conductance by at most 1.1%, its excess energy by 0.4% and its work function by 0.03 eV (0.7%). ", "lab_check": "The conductance hasn't been checked against measurements. The work functions missed our check, on 24 clean faces of ten elements, in films of 1.5 nm or more, against Derry, Kern and Worth's recommended values (as arXiv:1902.07811 quotes them). On average r²SCAN's were 0.28 eV (5.9%) off, PBEsol's 0.20 eV (4.2%) and RPBE's 0.41 eV (8.7%), mostly too low, where our mark was 5%. Their changes between faces were 38 to 43% off, against a mark of 35%, though about 89% had the right sign.", "doubts": ["Some of these results are doubtful; see the notes after them."], "results": {"r²SCAN": {"ballistic_conductance_along": {"[1-10]": {"in_quanta_of_2e2_over_h_per_nm_of_width": 2.74, "per_area_of_the_cross_section_per_fOhm_m2": 0.194, "the_bulk's_per_fOhm_m2": 0.0623, "over_the_bulk's": 3.11, "over_the_bare_film's": 1.12, "quanta_with_the_chemical_potential_shifted_by_eV": {"-0.2": 1.33, "-0.1": 1.96, "+0.1": 2.89, "+0.2": 3.32}, "percent_in_the_up_spin": 58, "conductivity_over_the_bulk's_if_all_states_had_one_lifetime": 1.25}, "[11-1]": {"in_quanta_of_2e2_over_h_per_nm_of_width": 2.26, "per_area_of_the_cross_section_per_fOhm_m2": 0.16, "the_bulk's_per_fOhm_m2": 0.035, "over_the_bulk's": 4.58, "over_the_bare_film's": 0.758, "quanta_with_the_chemical_potential_shifted_by_eV": {"-0.2": 1.81, "-0.1": 1.86, "+0.1": 2.17, "+0.2": 2.46}, "percent_in_the_up_spin": 65, "conductivity_over_the_bulk's_if_all_states_had_one_lifetime": 2.53}}, "density_of_states_at_the_chemical_potential_per_eV_and_atom_of_the_conductor": 0.434, "the_bulk's_density_of_states": 0.0444, "mean_of_the_two_faces'_work_functions_eV": 4.22, "adsorption_energy_eV_per_atom": -0.89, "moments_in_the_atoms'_spheres_muB": {"least": -0.01, "most": 0.27, "sum": 0.36}}, "PBEsol": {"lengths_scaled_by": 0.9912, "ballistic_conductance_along": {"[1-10]": {"in_quanta_of_2e2_over_h_per_nm_of_width": 3.01, "per_area_of_the_cross_section_per_fOhm_m2": 0.215, "the_bulk's_per_fOhm_m2": 0.0672, "over_the_bulk's": 3.2, "over_the_bare_film's": 0.817, "quanta_with_the_chemical_potential_shifted_by_eV": {"-0.2": 1.87, "-0.1": 2.46, "+0.1": 3.56, "+0.2": 3.87}, "conductivity_over_the_bulk's_if_all_states_had_one_lifetime": 1.37}, "[11-1]": {"in_quanta_of_2e2_over_h_per_nm_of_width": 2.52, "per_area_of_the_cross_section_per_fOhm_m2": 0.18, "the_bulk's_per_fOhm_m2": 0.0378, "over_the_bulk's": 4.77, "over_the_bare_film's": 1.06, "quanta_with_the_chemical_potential_shifted_by_eV": {"-0.2": 1.95, "-0.1": 1.88, "+0.1": 3.1, "+0.2": 2.78}, "conductivity_over_the_bulk's_if_all_states_had_one_lifetime": 2.71}}, "density_of_states_at_the_chemical_potential_per_eV_and_atom_of_the_conductor": 0.469, "the_bulk's_density_of_states": 0.0478, "mean_of_the_two_faces'_work_functions_eV": 4.28, "adsorption_energy_eV_per_atom": -0.98, "moments_in_the_atoms'_spheres_muB": "none"}, "RPBE": {"lengths_scaled_by": 1.0047, "ballistic_conductance_along": {"[1-10]": {"in_quanta_of_2e2_over_h_per_nm_of_width": 2.89, "per_area_of_the_cross_section_per_fOhm_m2": 0.204, "the_bulk's_per_fOhm_m2": 0.0644, "over_the_bulk's": 3.16, "over_the_bare_film's": 0.817, "quanta_with_the_chemical_potential_shifted_by_eV": {"-0.2": 1.69, "-0.1": 2.11, "+0.1": 3.43, "+0.2": 3.69}, "percent_in_the_up_spin": 52, "conductivity_over_the_bulk's_if_all_states_had_one_lifetime": 1.32}, "[11-1]": {"in_quanta_of_2e2_over_h_per_nm_of_width": 2.4, "per_area_of_the_cross_section_per_fOhm_m2": 0.169, "the_bulk's_per_fOhm_m2": 0.0364, "over_the_bulk's": 4.65, "over_the_bare_film's": 1.05, "quanta_with_the_chemical_potential_shifted_by_eV": {"-0.2": 1.94, "-0.1": 1.79, "+0.1": 2.97, "+0.2": 2.77}, "percent_in_the_up_spin": 56, "conductivity_over_the_bulk's_if_all_states_had_one_lifetime": 2.61}}, "density_of_states_at_the_chemical_potential_per_eV_and_atom_of_the_conductor": 0.492, "the_bulk's_density_of_states": 0.0503, "mean_of_the_two_faces'_work_functions_eV": 4.07, "adsorption_energy_eV_per_atom": -0.71, "moments_in_the_atoms'_spheres_muB": {"least": 0.0, "most": 0.07, "sum": 0.1}}, "PBEsol+SOC": {"lengths_scaled_by": 0.9912, "ballistic_conductance_along": {"[1-10]": {"in_quanta_of_2e2_over_h_per_nm_of_width": 3.01, "per_area_of_the_cross_section_per_fOhm_m2": 0.215, "the_bulk's_per_fOhm_m2": 0.0602, "over_the_bulk's": 3.57, "over_the_bare_film's": 0.816, "quanta_with_the_chemical_potential_shifted_by_eV": {"-0.2": 1.9, "-0.1": 2.44, "+0.1": 3.56, "+0.2": 3.81}, "conductivity_over_the_bulk's_if_all_states_had_one_lifetime": 1.59}, "[11-1]": {"in_quanta_of_2e2_over_h_per_nm_of_width": 2.49, "per_area_of_the_cross_section_per_fOhm_m2": 0.178, "the_bulk's_per_fOhm_m2": 0.0344, "over_the_bulk's": 5.18, "over_the_bare_film's": 1.07, "quanta_with_the_chemical_potential_shifted_by_eV": {"-0.2": 1.95, "-0.1": 1.88, "+0.1": 3.01, "+0.2": 2.65}, "conductivity_over_the_bulk's_if_all_states_had_one_lifetime": 3.19}}, "density_of_states_at_the_chemical_potential_per_eV_and_atom_of_the_conductor": 0.468, "the_bulk's_density_of_states": 0.0472}}, "agreement_on_the_conductance_per_area": {"[1-10]": {"range_across_methods_as_percent_of_their_mean": 10, "it_is": "above the bulk's in every method"}, "[11-1]": {"range_across_methods_as_percent_of_their_mean": 12, "it_is": "above the bulk's in every method"}}, "inside_the_film": {"about": "In r²SCAN. The shares of the conductance along [1-10] weigh each state by its projections on the atoms' spheres, which favour d orbitals.", "layers": 10, "spacings_of_the_top_layers_in_the_bulk_and_here_A": [[0.363, 0.097], [1.827, 1.928], [0.363, 0.402]], "the_cover": {"atoms_per_nm2": 3.4, "height_over_the_conductor's_highest_atom_A": 1.02, "bonds_within_1.25_times_its_shortest_A": {"Nb": [1.94, 1.97]}, "percent_of_the_conductance": 0.1}, "percent_of_the_conductance_by_layer_from_the_top": [["Nb2", 33.6], ["P2", 2.0], ["Nb2", 13.2], ["P2", 0.7], ["Nb2", 10.6], ["P2", 0.6], ["Nb2", 9.7], ["P2", 0.6], ["Nb2", 27.3], ["P2", 1.6]]}, "structure_in_r²SCAN": {"repeat_A": [[4.7377, 0.0, 0.0], [0.0, 6.2069, 0.0]], "currents'_directions": {"[1-10]": [1.0, 0.0, 0.0], "[11-1]": [0.0, -1.0, 0.0]}, "atoms_A": [["P", 1.174, 5.747, 7.372], ["P", 2.486, 2.642, 7.373], ["Nb", 3.591, 0.444, 7.871], ["Nb", 0.071, 3.548, 7.869], ["P", 3.628, 4.876, 9.612], ["P", 0.033, 1.774, 9.614], ["Nb", 1.248, 5.769, 9.947], ["Nb", 2.414, 2.666, 9.947], ["P", 1.238, 3.981, 11.815], ["P", 2.422, 0.877, 11.817], ["Nb", 3.617, 4.87, 12.158], ["Nb", 0.044, 1.768, 12.162], ["P", 3.599, 3.084, 13.981], ["P", 0.063, -0.021, 13.974], ["Nb", 1.249, 3.972, 14.376], ["Nb", 2.406, 0.872, 14.383], ["P", 1.27, 2.213, 16.355], ["P", 2.395, 5.324, 16.261], ["Nb", 3.667, 3.199, 16.406], ["Nb", 0.023, -0.041, 16.403], ["H", -0.01, 4.515, 17.422]], "their_moments_muB": [0.0, 0.0, 0.0, 0.0, 0.0, 0.0, 0.0, 0.0, 0.0, 0.0, 0.0, 0.01, 0.0, 0.0, -0.01, 0.01, -0.01, 0.0, 0.28, 0.1, 0.0]}, "notes_on_the_results": {"doubts": ["It has moments in r²SCAN, unlike the bulk in these runs. r²SCAN tends to overestimate a metal's moments, so they may be too large or spurious.", "The methods differ by over half on the largest moment, which is part of their spread."]}, "run_times": ["r²SCAN relaxation of a bulk crystal, in VASP, 2 runs (4 atoms): 45 to 303 s each on 16 vCPUs (AMD EPYC, Intel Xeon).", "r²SCAN bands of a bulk crystal, in VASP (4 atoms): 7,764 s on 32 vCPUs (AMD EPYC).", "PBEsol relaxation of a bulk crystal, in VASP, 2 runs (4 atoms): 20 to 93 s each on 16 vCPUs (AMD EPYC).", "PBEsol bands of a bulk crystal, in VASP (4 atoms): 2,304 s on 32 vCPUs (AMD EPYC).", "RPBE relaxation of a bulk crystal, in VASP, 2 runs (4 atoms): 23 to 115 s each on 16 vCPUs (AMD EPYC).", "RPBE bands of a bulk crystal, in VASP (4 atoms): 3,705 s on 32 vCPUs (AMD EPYC).", "PBEsol bands with spin–orbit coupling of a bulk crystal, in VASP (4 atoms): 16,345 s on 32 vCPUs (Intel Xeon).", "PBEsol relaxation of a film, in VASP, 9 runs (20 to 21 atoms): 235 to 3,470 s each on 32 vCPUs (AMD EPYC, Intel Xeon).", "r²SCAN relaxation of a film, in VASP, 4 runs (20 to 21 atoms): 1,947 to 4,225 s each on 32 vCPUs (AMD EPYC, Intel Xeon).", "r²SCAN single point of a film, in VASP, 7 runs (20 to 21 atoms): 1,345 to 3,285 s each on 32 vCPUs (AMD EPYC, Intel Xeon).", "r²SCAN bands of a film, in VASP, 2 runs (20 to 21 atoms): 5,839 to 10,192 s each on 32 vCPUs (Intel Xeon).", "r²SCAN single point of a bulk crystal, in VASP (4 atoms): 1,030 s on 16 vCPUs (AMD EPYC).", "PBEsol bands of a film, in VASP, 2 runs (20 to 21 atoms): 2,132 to 5,506 s each on 32 vCPUs (AMD EPYC, Intel Xeon).", "PBEsol single point of a film, in VASP, 3 runs (20 to 21 atoms): 741 to 1,795 s each on 32 vCPUs (AMD EPYC, Intel Xeon).", "PBEsol single point of a bulk crystal, in VASP (4 atoms): 200 s on 16 vCPUs (Intel Xeon).", "RPBE bands of a film, in VASP, 2 runs (20 to 21 atoms): 3,518 to 4,990 s each on 32 vCPUs (AMD EPYC).", "RPBE single point of a film, in VASP, 3 runs (20 to 21 atoms): 709 to 1,589 s each on 32 vCPUs (AMD EPYC, Intel Xeon).", "RPBE single point of a bulk crystal, in VASP (4 atoms): 369 s on 16 vCPUs (AMD EPYC).", "PBEsol bands with spin–orbit coupling of a film, in VASP, 2 runs (20 to 21 atoms): 5,142 to 10,050 s each on 32 vCPUs (AMD EPYC, Intel Xeon).", "PBEsol relaxation of a film, in VASP, which ended unfinished, 2 runs (21 atoms): 2,528 to 2,877 s each on 32 vCPUs (AMD EPYC).", "r²SCAN relaxation of a molecule, in VASP, 2 runs (2 atoms): 26 to 31 s each on 16 vCPUs (AMD EPYC).", "r²SCAN single point of a molecule, in VASP (2 atoms): 12 s on 16 vCPUs (AMD EPYC).", "PBEsol relaxation of a molecule, in VASP, 2 runs (2 atoms): 6 to 11 s each on 16 vCPUs (AMD EPYC, Intel Xeon).", "PBEsol single point of a molecule, in VASP (2 atoms): 7 s on 16 vCPUs (AMD EPYC).", "RPBE relaxation of a molecule, in VASP, 2 runs (2 atoms): 6 to 25 s each on 16 vCPUs (AMD EPYC).", "RPBE single point of a molecule, in VASP (2 atoms): 8 s on 16 vCPUs (AMD EPYC)."]}